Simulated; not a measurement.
{"formula": "Mg", "space_group": "P6_3/mmc", "property": "relaxed structure and ground state", "method": {"name": "rev-vdW-DF2", "program": "VASP 6.6.1", "in_general": "The crystal is relaxed with density functional theory in VASP, a plane-wave PAW code, using rev-vdW-DF2, a nonlocal van der Waals functional, with spin. DFT starts from a learned potential's guess (PET-MAD or PET-OMat) where that lies near the starting structure, and from the starting structure too where the guess goes far. A few collinear magnetic orders are tried wherever a moment survives, and the relaxation keeps the starting symmetry unless such an order lowers it. All this is at 0 K, for perfectly ordered crystals, without zero-point energy, spin–orbit coupling or a Hubbard U. VASP gives the energies, forces and stresses, and our own optimiser moves the atoms and the cell, with the stress corrected for the finite cutoff."}, "structure": {"cell": {"a": 3.176, "c": 5.216}, "sites": [["Mg", "2c", "1/3", "2/3", 0.25]], "relaxed_in": "rev-vdW-DF2", "starting_structure": "a measured one from the Crystallography Open Database", "before_relaxation": {"space_group": "P6_3/mmc", "cell": {"a": 3.209, "c": 5.21}, "sites": [["Mg", "2c", "1/3", "2/3", 0.25]]}}, "values": {"volume_Å3_per_atom": 22.79, "density_g_per_cm3": 1.77, "formation_energy_eV_per_atom": 0.0, "band_gap_eV": 0.0, "magnetic_order": "none"}, "measured": ["Measured at 298 K: a = 3.209 Å and c = 5.210 Å (Straumanis, Journal of Applied Physics, 1949; COD 9012001). The relaxed volume is 1.9% smaller."], "notes_on_the_results": {"notes": ["Relaxed Mg: space group P6_3/mmc, 2 atoms in the primitive cell, 22.79 Å³ per atom, 1.77 g/cm³", "Neighbours: Mg has 12 Mg (6 at 3.18 and 6 at 3.19 Å) [anticuboctahedron].", "Formation energy: 0.000 eV per atom, from hcp Mg (space group P6_3/mmc).", "Magnetism: no moments survive from a start with parallel spins.", "Band gap (rev-vdW-DF2): none, so it is a metal. The density of states at the Fermi level, averaged over about 0.1 eV, is 0.39 per eV per atom."]}, "run_times": {"this_calculation": ["VASP, rev-vdW-DF2 single point (2 atoms, 144 k-points, spin-polarised, light settings): 11 s on 16 vCPUs (Intel Xeon).", "The learned potential PET-OMat, finite-difference Hessian to precondition DFT's relaxation, 2 runs (2 atoms): 12 s each on 4 vCPUs (AMD EPYC).", "VASP, rev-vdW-DF2 relaxation, 2 runs (2 atoms): 61 s (3,179 k-points, 4 steps) and 62 s (1,352 k-points, 5 steps) on 16 vCPUs.", "VASP, rev-vdW-DF2 single point with band energies (2 atoms, 1,152 k-points, bands at 218 k-points): 23 s on 16 vCPUs (Intel Xeon).", "Together these used 43 vCPU-minutes."]}}